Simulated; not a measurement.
{"formula": "MgB2", "space_group": "P6/mmm", "property": "relaxed structure and ground state", "method": {"name": "r²SCAN-L", "program": "VASP 6.6.1", "in_general": "The crystal is relaxed with density functional theory in VASP, a plane-wave PAW code, using r²SCAN-L, a meta-GGA functional that takes the density's Laplacian in place of the orbitals' kinetic energy, with spin. DFT starts from a learned potential's guess (PET-MAD or PET-OMat) where that lies near the starting structure, and from the starting structure too where the guess goes far. A few collinear magnetic orders are tried wherever a moment survives, and the relaxation keeps the starting symmetry unless such an order lowers it. All this is at 0 K, for perfectly ordered crystals, without zero-point energy, spin–orbit coupling, a Hubbard U or long-range dispersion forces. VASP gives the energies, forces and stresses, and our own optimiser moves the atoms and the cell, with the stress corrected for the finite cutoff. With moments it converges badly in VASP at these settings. In our tests on 16 small magnets a tenth of its runs failed, and only four crystals had a result after four or more hours on 16 CPUs. Four elements that it doesn't take here converged in it to energies that seem too low by over 0.1 eV per atom, and a compound could do the same.", "caveats": ["In our tests this functional took one or more elements, which it isn't run on, to energies that seem too low by over 0.1 eV per atom. A compound could do the same."]}, "structure": {"cell": {"a": 3.063, "c": 3.485}, "sites": [["Mg", "1a", 0, 0, 0], ["B", "2d", "1/3", "2/3", 0.5]], "relaxed_in": "r²SCAN-L", "starting_structure": "a measured one from the Crystallography Open Database", "before_relaxation": {"space_group": "P6/mmm", "cell": {"a": 3.085, "c": 3.523}, "sites": [["Mg", "1a", 0, 0, 0], ["B", "2d", "1/3", "2/3", 0.5]]}}, "values": {"volume_Å3_per_atom": 9.44, "density_g_per_cm3": 2.69, "formation_energy_eV_per_atom": -0.187, "band_gap_eV": 0.0, "magnetic_order": "none"}, "measured": ["Measured at an unlisted temperature: a = 3.085 Å and c = 3.523 Å (J. Appl. Chem. USSR, engl. trans. 44, 970, 1971; COD 1000026). The relaxed volume is 2.5% smaller."], "notes_on_the_results": {"notes": ["Relaxed MgB₂: space group P6/mmm, 3 atoms in the primitive cell, 9.44 Å³ per atom, 2.69 g/cm³", "Neighbours: Mg has 12 B at 2.48 Å and 6 Mg at 3.06 Å. B has 3 B at 1.77 Å and 6 Mg at 2.48 Å.", "Formation energy: −0.187 eV per atom, from hcp Mg (space group P6_3/mmc) and α-rhombohedral B (space group R-3m).", "Magnetism: no moments survive from a start with parallel spins.", "Band gap (r²SCAN-L): none, so it is a metal. The density of states at the Fermi level, averaged over about 0.1 eV, is 0.23 per eV per atom."]}, "run_times": {"this_calculation": ["VASP, r²SCAN-L single point (3 atoms, 6×6×6 k-mesh, spin-polarised, light settings): 42 s on 4 vCPUs (Intel Xeon).", "The learned potential PET-OMat, finite-difference Hessian to precondition DFT's relaxation, 2 runs (3 atoms): 9 to 10 s each on 4 vCPUs.", "VASP, r²SCAN-L relaxation (3 atoms, 900 k-points, 3 steps): 76 s on 4 vCPUs (AMD EPYC).", "VASP, r²SCAN-L relaxation (3 atoms, 4,335 k-points, 4 steps): 95 s on 16 vCPUs (Intel Xeon).", "VASP, r²SCAN-L single point with band energies (3 atoms, 1,859 k-points, bands at 288 k-points): 81 s on 4 vCPUs (AMD EPYC).", "Together these used 40 vCPU-minutes."]}}